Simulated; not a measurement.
{"formula": "Al3TiN4", "space_group": "Pm-3m", "property": "barrier to an atom's migration", "of": {"atom": "N", "mechanism": "vacancy", "path": "the easiest"}, "method": {"name": "r²SCAN in a supercell, on paths from nudged elastic bands in the learned potential PET-OMat", "program": "The DFT code, with UPET 0.3.1 and ASE 3.30 for the paths"}, "notes": ["Those differ slightly, which adds to the error of any difference between the runs, and can by itself fail a check.", "The barrier is the least energy, above the lowest form of one isolated vacancy, at which the hops that were found join into an endless path. The energy to make the vacancy, its binding to other defects, and zero-point motion are left out.", "The supercell has 64 atoms and repeats every 8.2 Å, with the crystal's lattice held. The vacancy is neutral, since the crystal is a metal.", "The potential's own values and the size corrections come from structures that the learned potential PET-OMat relaxed and DFT didn't. The potential was trained on PBE.", "Each energy has its own size correction, for the strain between the defect and its periodic copies, which the potential finds in a cell of 256 atoms.", "An element's sites are numbered in the order in which the structure lists them.", "Fixed settings of the search for hops, unless a run says otherwise: BFGS relaxes the defect's forms to 0.015 eV/Å or for 150 steps, whichever comes first. A band starts with 5 to 9 images between its ends, and has springs of 1 eV/Å² and the improved tangent. FIRE moves it to 0.3 eV/Å or for 25 steps, and then, with its top image climbing and looser limits for the others, to 0.04 eV/Å or for 80 steps. A band that passes a resting place is split there. A top image that hasn't settled is then moved on its own, by BFGS. A hop is given up if its ends relax to other places, if over 0.12 eV/Å is left on its top image, or if an atom jumps over 2.2 Å between images. In a larger cell BFGS relaxes each form and saddle to 0.01 eV/Å or for 110 steps, with a saddle kept from moving along its band. Any band still running 120 minutes into the search is stopped, and so is any relaxation at 180 minutes.", "Fixed settings of DFT's correction of a hop: it takes up to 10 quasi-Newton steps, which start from the potential's force constants and move no atom over 0.2 Å. They end once the next is predicted to change the energy by under 0.02 eV, or 0.06 after the last that is allowed, and that change is added. A saddle whose first forces reach 0.15 eV/Å (rms) is also tested by a step off it, if any step is left."], "caution": "Some of these results are doubtful; see the notes after them.", "values": {"barrier_eV": 4.38, "path_crosses_the_crystal": "in all three directions", "hops_calculated_in_DFT": [{"between": "N2 and N1", "length_Å": 2.91, "direction": "along ⟨110⟩", "saddle_above_the_lowest_form_eV": 4.38}], "neighbours_of_the_moving_atom": {"at_the_limiting_saddle": "2 Al at 1.75 Å and 2 Ti at 2.16 Å", "nearest_other_atom_there": "Al at 2.42 Å", "nearest_Al_there_had_they_not_moved": "1.45 Å", "nearest_Al_when_it_is_on_its_lattice_site": "6 at 2.05 Å"}, "size_correction_in_the_barrier_eV": 0.03, "by_the_learned_potential_alone": {"barrier_eV": 3.8, "energies_along_the_limiting_hop_without_size_correction_eV": [0.17, 1.37, 3.2, 3.77, 3.36, 2.3, 1.41], "limiting_hop_bows_by_Å": 0.0}}, "structure": {"cell": {"a": 4.109}, "sites": [["Al", "3c", 0, 0.5, 0.5], ["Ti", "1a", 0, 0, 0], ["N", "1b", 0.5, 0.5, 0.5], ["N", "3d", 0.5, 0, 0]], "relaxed_in": "r²SCAN", "starting_structure": "an ordered model of a disordered alloy, made by putting other elements into a structure from the Materials Project or the Crystallography Open Database and relaxing it with the learned potential PET-OMat"}, "ground_state": {"method": "r²SCAN", "program": "dft", "energy_above_hull_meV_per_atom": 293, "magnetic_order": "ferromagnetic", "kind_of_order_is_decided_in_this_method": false}, "notes_on_the_results": {"notes": ["As the potential relaxes it, without DFT, the vacancy is lowest at N2. It is 1.47 eV higher at N1.", "The supercell's net moment is 1.8 μB with the vacancy at rest, and 1.7 at the saddle. Each was started from one pattern of spins, and other states of the spins or orbitals, which weren't searched, could shift the barrier.", "On the potential's vacancy and saddle, r²SCAN found forces of 0.24 eV/Å (rms). Relaxing them in r²SCAN moved atoms by up to 0.10 Å. That took 1 step for the vacancy and 10 steps for the saddle.", "The potential's own barrier is rough, as any over 3 eV is, since a potential learns few cells that are so squeezed. PET-OMat takes no spins as input, and learned mostly from parallel ones.", "In the supercell the potential has 3.77 eV for the saddle that limits its own easiest path, and on the same structures, with no atom moved, a second potential, MACE-MPA-0, has 3.61 eV.", "The search follows a limited number of forms and hops, and can miss a lower path. Of 5 candidate hops, 1 was followed to a saddle.", "The remaining notes are on the crystal's structure and ground state.", "The magnetic order is undecided, since the lowest states are too close to rank with confidence. DFT often gives a metal weak moments that the real one lacks, so this one's may not be real."]}, "run_times": {"this_property": ["The learned potential PET-OMat, relaxations and nudged elastic bands for a vacancy's hops (63 atoms, at least 1 path, minima and saddles relaxed again with 255 atoms): 73 s on 16 vCPUs (Intel Xeon).", "The learned potential PET-OMat, finite-difference Hessian to precondition DFT's steps, 2 runs (63 atoms): 38 to 41 s each on 4 vCPUs (AMD EPYC).", "r²SCAN single point, 10 runs (63 atoms, 5×5×5 k-mesh, spin-polarised): 30 s to 3.6 min each on 16 vCPUs (AMD EPYC), summing to 17 min.", "r²SCAN single point, 2 runs (63 atoms, 5×5×5 k-mesh, spin-polarised): 6.4 to 8.3 min each on 16 vCPUs (AMD EPYC).", "r²SCAN single point (63 atoms, 5×5×5 k-mesh, spin-polarised): 20 min on 32 vCPUs (Intel Xeon).", "Together these used 19 vCPU-hours."]}}